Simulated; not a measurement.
{"formula": "CuCrP2S6", "space_group": "P2_1/c", "property": "refractive index and optical absorption", "method": {"name": "r²SCAN+rVV10 by independent particles, moved to HSE06's gap, without excitons, local fields, phonons or spin–orbit coupling", "program": "dft", "known_error": "We have no test on magnets, and in our tests on 54 other crystals with direct gaps over 1.2 eV, it missed the refractive index measured below the gap by 3% on average."}, "notes": ["In a magnet one shift for all transitions is crude, and those within an ion's own shell, which colour many such crystals, are missing. Local fields would lower the index and the absorption most for light polarised perpendicular to its layers. In our tests on four layered semiconductors, that index less the one within the layers was 0.2 to 0.6 too high, so a large birefringence may be half the real one, and a small one many times too small or of the wrong sign.", "HSE06 can open a false gap in a magnetic chalcogenide, pnictide or intermetallic compound of V, Cr, Fe, Co or Ni that is really a metal, or make a real gap far too wide: in one of our tests three times the measured one.", "The onsets share the error of HSE06's gap. In our tests on 44 magnetic insulators of 3d metals, HSE06 missed the measured gap, mostly an edge of absorption, by 0.7 eV on average, and was usually too wide.", "Coordinates of k are in the reciprocal axes of the conventional cell.", "The remaining notes are on the crystal's structure and ground state.", "A measured crystal that otherwise matches it is reported with a distortion to a lower symmetry, which the calculated one lacks.", "Without a U, the gap in r²SCAN+rVV10 of a compound with moments on an open d shell can be several times too narrow.", "r²SCAN+rVV10 can choose the wrong magnetic order, or give one to a crystal that really has none."], "caution": "The crystal's structure or ground state is in some doubt; see the notes after the results.", "structure": {"cell": {"a": 5.935, "b": 10.295, "c": 13.448, "beta": 106.64}, "sites": [["Cu", "4e", 0.1789, 0.2481, 0.1393], ["Cr", "4e", 0.2514, 0.5851, 0.7492], ["P", "4e", 0.2057, 0.5858, 0.1677], ["P", "4e", 0.3115, 0.5786, 0.3359], ["S", "4e", 0.0034, 0.5604, 0.3777], ["S", "4e", 0.0225, 0.5711, 0.8745], ["S", "4e", 0.0228, 0.7477, 0.6298], ["S", "4e", 0.4667, 0.7419, 0.8802], ["S", "4e", 0.4856, 0.5807, 0.6267], ["S", "4e", 0.4903, 0.0719, 0.3695]], "relaxed_in": "r²SCAN+rVV10", "starting_structure": "a measured one from the Crystallography Open Database"}, "values": {"refractive_index_at_long_wavelengths": 2.67, "electronic_permittivity": 7.13, "refractive_index_at_589_nm": 2.96, "refractive_index_at_589_nm_by_polarisation": {"perpendicular to the ab plane": 2.56, "along b": 3.13, "along a": 3.15}, "birefringence_at_long_wavelengths": 0.438, "birefringence_at_589_nm": 0.584, "abbe_number": null, "onset_of_direct_absorption_at_1_per_μm_eV": 2.37, "onset_above_band_gap_eV": 0.06, "onset_of_direct_absorption_at_10_per_μm_eV": 2.65, "direct_absorption_at_589_nm_per_μm": 0, "efficiency_of_an_ideal_solar_cell_0.5_μm_thick_by_direct_absorption_percent": 14.6}, "ground_state": {"method": "r²SCAN+rVV10", "program": "dft", "energy_above_hull_meV_per_atom": 0, "magnetic_order": "antiferromagnetic", "kind_of_order_is_decided_in_this_method": false}, "notes_on_the_results": {"notes": ["Every transition is moved up by 0.83 eV, which makes the least direct gap 2.32 eV, as in HSE06. That is also its band gap, to within 0.02 eV.", "The transition across r²SCAN+rVV10's least direct gap, at a point near k = (0.33, 0, 0.27), is weak: its Kane energy 2|p|²/m is 0.03 eV, as a mean over polarisations. The first transition at that point whose mean Kane energy is 1 eV or more lies 1.59 eV higher.", "Some polarisation reaches 1 per μm at 2.33 eV, and at 2.46 eV all of them do, a spread of 0.13 eV. The first polarisation lies at 52° from a and the last along a, 54° apart.", "Up to 9 eV, the mean ε₂, smoothed, has a peak of 8.3 at 4.9 eV.", "The mean index rises by 0.4354 from 656 to 486 nm, for an Abbe number of 4.5, which doesn't count, since the crystal absorbs at or near those wavelengths.", "Sunlight (AM1.5G) offers 8.8 mA/cm² above the band gap of 2.31 eV, of which a film 500 nm thick on a mirror, with no reflection at its front, absorbs 7.9. With only the radiative loss of a perfect absorber with that gap, a film's efficiency would be 14.6%.", "The remaining notes are on the crystal's structure and ground state.", "The crystal's relaxation began in space group Pc with 40 atoms in the primitive cell, and ended within 0.03 Å of the higher symmetry of space group P2_1/c.", "The magnetic order is undecided, since the lowest states are too close to rank with confidence.", "The gap depends on the order: in r²SCAN+rVV10 and on the same k-points, another state, with a net moment of 3.0 μB per formula unit, has a gap that is 0.08 eV narrower."]}, "run_times": {"this_property": ["HSE06 single point with band energies (40 atoms, 12 k-points, bands at 4 k-points, spin-polarised): 2.5 min on 32 vCPUs (AMD EPYC).", "r²SCAN+rVV10 single point with independent-particle optics, 2 runs (40 atoms, 48 k-points, spin-polarised): 3.3 min (1 k-point for the optics, 75 empty bands) and 53 min (171 empty bands) on 16 vCPUs (AMD EPYC).", "Together these used 16 vCPU-hours."]}}